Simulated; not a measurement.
{"formula": "LaAu5Ge2", "space_group": "Immm", "property": "Bader charges", "method": {"name": "r²SCAN, with Bader's analysis of the density", "program": "our DFT code", "known_error": "In our tests on over 100 crystals, our DFT code's and VASP's mean charges of an element differed by 0.01 e in the median, and by about 0.3 e at most, in perchlorates, where our DFT code's match a calculation with all the electrons."}, "notes": ["Sites are numbered by element in the order of the structure's list, and are given only where an element's atoms differ by 0.05 e or more.", "A Bader charge is not an oxidation state: in a salt it's usually smaller, and in an alloy it also counts how the atoms share the space.", "Our own script averages the atoms' charges, and gives any maximum of the density on a bond between two like atoms of a non-metal or metalloid to those atoms.", "Electrons between the atoms, as in an electride, count as an atom's unless the density has a maximum there.", "The values leave out spin–orbit coupling."], "values": {"mean_charges_e": {"La": 1.75, "Au": -0.47, "Ge": 0.29}, "charges_of_unlike_sites_e": {"Au1": -0.33, "Au2": -0.5}, "mean_basin_volumes_Å3": {"La": 22.7, "Au": 21.6, "Ge": 15.9}}, "structure": {"cell": {"a": 4.378, "b": 7.249, "c": 10.224}, "sites": [["La", "2a", 0, 0, 0], ["Au", "2d", 0.5, 0, 0.5], ["Au", "8l", 0, 0.1965, 0.3605], ["Ge", "4j", 0.5, 0, 0.251]], "relaxed_in": "r²SCAN", "starting_structure": "a calculated one from the Alexandria database"}, "ground_state": {"method": "r²SCAN", "program": "our DFT code", "energy_above_hull_meV_per_atom": 48, "magnetic_order": "none"}, "run_times": {"this_property": ["Our DFT code, r²SCAN single point with Bader charges (8 atoms, 576 k-points): 29 s on 4 vCPUs (AMD EPYC)."]}}